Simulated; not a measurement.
{"formula": "CuMg4O5", "space_group": "I4/mmm", "property": "plasma frequency and Fermi velocity", "method": {"name": "r²SCAN+U (U = 3 eV on Cu)", "program": "The DFT code and BoltzTraP2 26.3.1", "known_error": "In our tests on 28 metals, its plasma frequencies missed the measured ones by 13% in the median and were mostly too high, most of all in the magnets Fe and FeSn, at 1.7 and 2.6 times the measured."}, "notes": ["BoltzTraP2 interpolated the bands from 513 irreducible k-points. The sums over the Fermi surface are at 300 K, without spin–orbit coupling. The plasma frequency is Drude's, unscreened. All electrons are taken to have one mean free path λ, which isn't calculated. Correlations that make electrons heavier are left out.", "These figures depend on the U, and this method can leave a real Mott insulator metallic.", "These are the figures of the magnetic order that is given, and can change much with that order.", "The remaining notes are on the crystal's structure and ground state.", "r²SCAN+U can choose the wrong magnetic order, or give one to a crystal that really has none."], "caution": "Some of these results are doubtful; see the notes after them.", "structure": {"cell": {"a": 3.007, "c": 20.64}, "sites": [["Cu", "2a", 0, 0, 0], ["Mg", "4e", 0, 0, 0.1996], ["Mg", "4e", 0, 0, 0.4028], ["O", "2b", 0, 0, 0.5], ["O", "4e", 0, 0, 0.0987], ["O", "4e", 0, 0, 0.3007]], "relaxed_in": "r²SCAN+U (U = 3 eV on Cu)", "starting_structure": "a calculated one from the Materials Project"}, "values": {"plasma_frequency_eV": 1.36, "rms_fermi_velocity_1e5_m_per_s": 3.32, "resistivity_times_mean_free_path_1e-16_ohm_m2": 93.4, "lowest_plasma_frequency_eV": 0.08, "highest_plasma_frequency_eV": 1.67, "resistivity_times_mean_free_path_along_best_axis_1e-16_ohm_m2": 62.3, "resistivity_times_mean_free_path_along_worst_axis_1e-16_ohm_m2": null, "spin_polarisation_of_current_percent": -100}, "ground_state": {"method": "r²SCAN+U", "program": "dft", "energy_above_hull_meV_per_atom": 42, "magnetic_order": "ferromagnetic", "kind_of_order_is_decided_in_this_method": false}, "notes_on_the_results": {"notes": ["The plasma frequency is 1.67 eV in the ab plane and 0.08 along c, with a root mean square of 1.36.", "The resistivity times λ is 62.3 × 10⁻¹⁶ Ω m² in the ab plane and 25000 along c, with a harmonic mean of 93.4. A product of over 999 isn't given as a value, since it is only rough, and the k-mesh's noise can make it far too low.", "The mean plasma frequency is 0.00 eV for the majority spin and 1.36 eV for the minority spin, which add in squares. In these sums the two spins have 0.00 and 0.06 states per eV and atom. With one relaxation time, the current's spin polarisation is 100%, in favour of the minority spin.", "A plasma frequency under 0.2 eV may be mostly the k-mesh's noise.", "In this method it has few carriers, whose number rests on a slight overlap of the bands, so these figures are only rough.", "The remaining notes are on the crystal's structure and ground state.", "Another structure of this formula, one from the Materials Project in space group C2/m, lies 15 meV per atom below the crystal.", "The magnetic order is undecided, since the lowest states are too close to rank with confidence.", "The Cu ions lie on a symmetry axis and, by a rough count from the net moment, may have their d level partly filled, and no run started from a Jahn–Teller distortion that alternates from ion to ion. So r²SCAN+U could have missed a gap that needs such a distortion, or an order of the orbitals or charges.", "The crystal comes out as a metal with its U, which suits insulators: a U favours moments, and an order of charges or orbitals that would open a gap can be missed."]}, "run_times": {"this_property": ["r²SCAN+U single point with band energies, 5 runs (10 atoms, 1,152 k-points, spin-polarised): from 10 s (bands at 218 k-points) to 22 s (bands at 513 k-points) on 16 vCPUs (AMD EPYC), summing to 71 s.", "BoltzTraP2, band interpolation and Boltzmann transport, 3 runs (10 atoms, 3 bands): from 3 s (218 irreducible k-points) to 4 s (108 irreducible k-points) on 4 vCPUs (Intel Xeon), summing to 10 s.", "Together these used 20 vCPU-minutes."]}}